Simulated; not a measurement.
{"formula": "Cu2ZnSiTe4", "space_group": "I-42m", "property": "point defect", "of": {"defect": "Cu on Zn's site"}, "method": {"name": "HSE06 supercell at one k-point, with the atoms relaxed from where r²SCAN+rVV10 left them after a search in PBEsol, and corrected for its size, with r²SCAN+rVV10's changes of energy in a larger supercell of 128 atoms", "program": "VASP 6.6.1, with our DFT code for the band gap and the permittivities, and pydefect 0.10.1 for the correction", "known_error": "This sort of defect wasn't checked systematically, but donors' levels deeper than 0.1 eV were 0.3 eV from measured ones on average, and anion vacancies' 0.5 eV; those tests had no larger supercell and no relaxation in the hybrid."}, "notes": ["Charges from +1 to −3 were calculated, in a supercell of 48 atoms whose images lie 11.1 Å apart. There, at one mean-value k-point, away from Γ, VASP relaxed 13 defect structures with PBEsol, and then, with r²SCAN+rVV10, the best at each charge that the defect held. A relaxation stops, often at its first step in the second functional, once it is predicted to gain under 4 meV more in the first or 8 meV in the second, and that gain is counted. One that runs out of steps may have up to 50 meV left. The size correction (after Kumagai and Oba) uses a static permittivity of 12.6 to 12.7 by axis.", "Where Cu has a partly filled d or f shell, its levels are less sure, since its starting structures and spins are r²SCAN's, and a hybrid too can misplace such a shell.", "Only the nearest neighbours are listed, so longer bonds may be left out.", "The remaining notes are on the crystal's structure and ground state.", "r²SCAN+rVV10 puts Cu's and Ag's filled d levels too high, so such a compound's gap is typically 0.6 to 1.1 eV too narrow, and can close.", "With spin–orbit coupling a gap in r²SCAN+rVV10 is usually too narrow, so it needn't be nearer the real one than the gap without."], "caution": "Some of these results are doubtful; see the notes after them.", "values": {"host_band_gap_eV": 1.14, "stable_charges": [0, -1], "transition_levels": [{"charges": "0/-1", "above_valence_band_eV": null, "below_conduction_band_eV": null}]}, "structure": {"cell": {"a": 5.947, "c": 11.842}, "sites": [["Cu", "4d", 0, 0.5, 0.25], ["Zn", "2a", 0, 0, 0], ["Si", "2b", 0, 0, 0.5], ["Te", "8i", 0.2422, 0.2422, 0.3703]], "relaxed_in": "r²SCAN+rVV10", "starting_structure": "a calculated one from the Materials Project"}, "ground_state": {"method": "r²SCAN+rVV10", "program": "our DFT code", "energy_above_hull_meV_per_atom": 11, "magnetic_order": "none"}, "notes_on_the_results": {"notes": ["VASP then relaxed the perfect cell and two of the defect's structures in HSE06, on the same lattice but without dispersion forces. The perfect cell's atoms moved by up to 0.03 Å, which gained 0.10 eV, and the defect's structures were given the same moves beforehand. The valence-band top is the perfect cell's highest level, moved by r²SCAN's step from its k-point to the true top. The gap of 1.14 eV is HSE06's by our DFT code on r²SCAN's structure, plus the 0.11 eV by which relaxing widened it at the cell's k-point. These values leave out spin–orbit coupling, which narrows the ground state's gap by 0.17 eV.", "A carrier is widely spread in the hybrid. In so small a cell its exchange with itself and the size correction then make its level too deep, so that isn't settled. In our tests such acceptors came out 0.15 to 0.35 eV deeper than measured.", "With r²SCAN+rVV10, VASP also relaxed the states that are stable or nearly so in a larger supercell, of 128 atoms whose images lie 16.8 Å apart, and corrected them likewise. That changed their energies by −0.01 eV at −1. HSE06 wasn't run in that cell, and its energies at those charges are given the same changes.", "As the Fermi level rises through the gap, the defect's charge goes from 0 to −1. (0/−1) isn't settled, and came out 0.19 eV above the valence-band top and 0.96 eV below the conduction-band bottom. No positive state was found to be stable in the gap.", "Counting from the valence-band top, the study from r²SCAN+rVV10's energies, in HSE06's gap of 1.03 eV on r²SCAN's structure, has (0/−1) shallow, about 0.039 eV from the valence-band top by a hydrogen-like model.", "At a charge of −1, it has 4 Te at 2.60 Å, where Zn had 4 Te at 2.66 Å. At a charge of 0, with one unpaired electron, it has 4 Te at 2.60 Å, where Zn had 4 Te at 2.66 Å.", "The defect's own relaxation in HSE06 gained 0.01 eV at 0 and 0.01 eV at −1. At a charge of 0 a carrier has a wide orbital, which in so small a cell gains up to 0.10 eV too much by exchange with itself, so it may be bound that much less.", "The following capture's numbers are only for information, and aren't settled, since its level isn't. At a charge of 0 the defect can capture an electron from the conduction-band bottom, which frees 0.96 eV. The atoms then move, by 0.6 amu^½ Å in mass-weighted distance, and give 0.03 eV to phonons, so the emission peaks at 0.93 eV. They relax too little within the cell for the phonons' energy to be told from noise, but by a classical estimate the band is 0.09 eV wide at half its height at 300 K. The two states' parabolas cross 7.8 eV up, which is the classical barrier to capture without light. Any error in HSE06's gap passes into these energies."]}, "run_times": {"this_property": ["Our DFT code, r²SCAN single point, 2 runs (8 atoms): 11 s (200 k-points) and 14 s (75 k-points) on 4 vCPUs (Intel Xeon).", "Our DFT code, r²SCAN single point with band energies, 3 runs (8 atoms): from 9 s (5×5×5 k-mesh, bands at 4 k-points) to 24 s (147 k-points, bands at 70 k-points) on 4 vCPUs (Intel Xeon 6975P-C), summing to 44 s.", "Our DFT code, HSE06 single point with band energies (8 atoms, 75 k-points, bands at 3 k-points): 61 s on 16 vCPUs (AMD EPYC).", "Our DFT code, r²SCAN DFPT Γ-point phonons, permittivity and Born charges with their ground state (8 atoms, 200 k-points, further k-points of its own for the field's response): 5.5 min on 4 vCPUs (Intel Xeon Platinum 8488C).", "pydefect, finite-size charge corrections, 16 runs: 2 to 3 s each on 4 vCPUs, summing to 36 s.", "Its runs, timed or not, include those on the perfect crystal, and the semilocal search for the defect's structures."]}}